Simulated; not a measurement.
{"formula": "Li2Sr3Si2", "space_group": "Pbcm", "property": "effective masses", "method": {"name": "r²SCAN without spin–orbit coupling or phonons, as the bare bands' conductivity masses, averaged over each edge's carriers at 300 K", "program": "The DFT code and BoltzTraP2 26.3.1", "known_error": "In our tests against HSE06 with spin–orbit coupling, r²SCAN's mean masses were 8% off for the electrons of 12 semiconductors and 13% off for the holes of nine, which were mostly too light."}, "notes": ["A carrier's mass is the harmonic mean over directions.", "The distance to the next band is the least at one k-point, among the states within 0.1 eV of the edge."], "values": {"electron_mass_mₑ": 0.61, "electron_masses_by_direction_mₑ": {"along a": 0.38, "along b": 0.85, "along c": 0.91}, "electron_density_of_states_mass_mₑ": 0.6, "effective_density_of_conduction_states_at_300_K_per_cm3": 1.2e+19, "conduction_bottom_at": "Γ", "distance_to_the_next_conduction_band_eV": 0.07, "hole_mass_mₑ": 0.69, "hole_masses_by_direction_mₑ": {"along c": 0.37, "along b": 1.1, "along a": 1.3}, "hole_density_of_states_mass_mₑ": 0.71, "effective_density_of_valence_states_at_300_K_per_cm3": 1.5e+19, "valence_top_at": "Γ", "distance_to_the_next_valence_band_eV": 0.13}, "structure": {"cell": {"a": 5.976, "b": 8.553, "c": 14.706}, "sites": [["Li", "8e", 0.1073, 0.0361, 0.0843], ["Sr", "4d", 0.1595, 0.7432, 0.25], ["Sr", "8e", 0.387, 0.1179, 0.6086], ["Si", "4c", 0.8433, 0.25, 0], ["Si", "4d", 0.3226, 0.0953, 0.25]], "relaxed_in": "r²SCAN", "starting_structure": "a calculated one from the Alexandria database"}, "ground_state": {"method": "r²SCAN", "program": "dft", "energy_above_hull_meV_per_atom": 16, "magnetic_order": "none"}, "notes_on_the_results": {"notes": ["The remaining notes are on the crystal's structure and ground state.", "At its size, the gap in r²SCAN is typically 20 to 40% too narrow, by our tests, and can be under half the real one."]}, "run_times": {"this_property": ["r²SCAN single point with band energies, 6 runs (28 atoms, 36 k-points): from 15 s (bands at 171 k-points) to 61 s (bands at 320 k-points) on 16 vCPUs, summing to 3.6 min.", "BoltzTraP2, band interpolation and Boltzmann transport (28 atoms, 11 bands, 486 irreducible k-points): 22 s on 4 vCPUs (AMD EPYC).", "Together these used 59 vCPU-minutes."]}}